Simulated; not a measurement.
{"material": "amorphous Ge₂₉Sb₁₉Si₁₃Se₃₉", "nominal_atomic_percent": {"Ge": 29.0, "Sb": 19.0, "Se": 39.0, "Si": 13.0}, "how_its_cells_were_made": "A learned potential (a NEP) cooled 6 melts of about 100 atoms (starting temperature 1200 K) at 0.7 K/ps, under 0.3 GPa, and another, PET-MAD, annealed them. VASP, in r²SCAN+rVV10 without spin, then relaxed each glass's atoms and volume at 0 K. The melts were cooled under a load, which was chosen to bring six trial glasses near their measured densities. So fast a quench leaves more disorder than a real glass has, and the composition may really crystallise or unmix.", "cell": "Number 6 of 6. One cell's values scatter about the glass's.", "atoms_in_the_cell": {"Ge": 30, "Sb": 20, "Se": 40, "Si": 13}, "structure": {"method": "A learned potential's quench, last relaxed in r²SCAN+rVV10 by our DFT code.", "cubic_cell_side_angstrom": 14.302, "positions_angstrom": {"Ge": [[11.67, 7.85, 6.24], [0.72, 3.03, 9.01], [13.57, 13.85, 10.9], [0.95, 9.78, 6.03], [11.14, 11.72, 12.37], [2.29, 0.82, 12.49], [5.97, 11.97, 4.26], [5.27, 7.62, 0.6], [4.73, 11.67, 6.42], [8.45, 8.42, 8.4], [14.24, 11.98, 5.6], [7.29, 4.93, 6.21], [9.24, 11.09, 13.91], [1.27, 13.1, 3.8], [5.34, 14.07, 3.19], [2.3, 9.25, 2.62], [4.53, 4.0, 13.94], [11.88, 4.97, 13.91], [5.56, 1.52, 11.77], [11.5, 0.27, 9.84], [0.39, 1.7, 11.17], [14.09, 1.32, 7.56], [2.75, 8.09, 0.51], [13.1, 6.76, 0.68], [0.37, 8.63, 3.97], [4.94, 3.48, 10.28], [6.28, 1.98, 3.75], [2.47, 6.46, 6.34], [3.18, 0.45, 4.23], [12.07, 8.66, 13.81]], "Sb": [[3.83, 14.21, 6.76], [9.82, 5.84, 10.67], [1.16, 13.33, 7.51], [1.79, 6.12, 8.9], [3.78, 3.05, 3.7], [1.32, 5.8, 0.75], [3.18, 4.83, 11.78], [9.38, 8.3, 14.06], [3.56, 9.01, 6.58], [0.42, 11.72, 9.8], [3.22, 1.84, 0.53], [12.29, 9.52, 11.29], [3.34, 2.68, 8.29], [7.11, 5.01, 9.31], [4.22, 4.45, 6.19], [4.4, 8.22, 3.93], [9.49, 8.65, 11.21], [5.3, 14.19, 0.46], [13.39, 5.27, 8.54], [5.92, 10.13, 2.33]], "Se": [[13.58, 14.05, 2.55], [6.58, 12.02, 7.99], [12.95, 10.38, 0.96], [5.42, 7.0, 9.15], [8.25, 9.04, 2.88], [0.85, 4.77, 3.09], [8.35, 12.26, 4.92], [1.88, 12.88, 13.35], [4.23, 10.72, 11.1], [4.7, 5.37, 1.55], [9.89, 12.83, 10.49], [3.46, 14.23, 10.52], [12.5, 2.69, 0.03], [10.18, 6.66, 7.97], [1.6, 8.65, 9.48], [13.19, 5.11, 11.82], [12.66, 13.39, 13.06], [11.0, 2.41, 10.77], [7.34, 0.77, 10.27], [13.44, 9.06, 7.51], [7.83, 2.85, 2.14], [9.96, 10.39, 7.74], [1.47, 8.97, 12.98], [11.38, 10.55, 4.31], [13.03, 5.55, 5.86], [11.66, 7.14, 2.58], [6.3, 7.25, 12.68], [10.95, 2.1, 3.41], [10.7, 3.01, 7.27], [0.04, 2.01, 5.3], [7.31, 11.98, 12.67], [9.6, 5.28, 13.57], [9.21, 0.82, 13.63], [11.47, 13.79, 5.86], [6.77, 3.4, 13.15], [9.41, 12.49, 1.59], [9.32, 5.16, 4.63], [7.1, 8.78, 6.19], [7.59, 2.3, 5.86], [2.68, 11.63, 2.43]], "Si": [[3.0, 8.78, 11.28], [4.55, 6.99, 11.3], [8.32, 13.88, 11.9], [0.62, 6.35, 4.74], [12.64, 0.81, 4.32], [12.86, 2.85, 12.09], [7.25, 1.65, 0.3], [11.71, 0.96, 7.55], [12.61, 9.2, 2.89], [9.78, 3.05, 5.16], [2.55, 12.26, 11.26], [8.0, 10.77, 6.75], [9.39, 10.94, 3.24]]}}, "density": {"method": "The volume that VASP's r²SCAN+rVV10 gave after the learned potential's quench.", "known_error": "It was about 4% under the measured density in 32 chalcogenide glasses and films.", "g_per_cm3": 4.62}, "thermal_conductivity": {"method": "Calculated by the harmonic theory of Allen and Feldman, in r²SCAN+rVV10 without spin, by our plane-wave PAW DFT code. That relaxed the cell's atoms again at its volume, to 0.003 eV/Å, and found its force constants by perturbation theory, at 300 eV and Γ. They were interpolated to 4×4×4 wavevectors. The long-ranged forces of the Born charges are left out in this cell, and the levels there are smeared by 0.05 eV. A mode's diffusivity sums its couplings to the others by the heat flux, and we gave that sum's delta function a Gaussian's standard deviation of 0.43 meV, which is four spacings of the lower half of the modes. The modes have Bose–Einstein statistics, and the structure is frozen at every temperature. Anharmonicity, the long free paths of sound waves, any electrons' heat and a film's interfaces are left out.", "known_error": "It usually reads low, and it failed its check on changes. For about 35 chalcogenide glasses and films at room temperature, it gave a median of about 0.75 of the measured value, and 0.6 to 1.15 for eight in ten. Most bulk selenides read about 0.7, as did Ge₂Sb₂Te₅, the best-measured film, while one laboratory's films and two Te-rich glasses mostly read high. It followed the changes among bulk Ge–Ga–Se glasses, but among like tellurides it did worse than assuming none. Other temperatures are unchecked, and many such glasses soften or crystallise below 600 K.", "at_300_k_w_per_m_k": 0.167, "along_x_y_and_z_at_300_k_w_per_m_k": [0.163, 0.164, 0.173], "by_temperature_w_per_m_k": {"100 K": 0.151, "150 K": 0.16, "200 K": 0.164, "250 K": 0.166, "300 K": 0.167, "400 K": 0.168, "500 K": 0.169, "600 K": 0.169}, "notes_on_the_results": {"cautions": ["Its response to a field was very uneven, or off by over 10% by the program's estimate, so it was run again without the field."]}}, "run_times": ["r²SCAN+rVV10 relaxation, perturbation theory with a field and Allen–Feldman sums in our DFT code (103 atoms): 926 s on 16 vCPUs (AMD EPYC).", "r²SCAN+rVV10 relaxation, perturbation theory and Allen–Feldman sums in our DFT code (103 atoms): 873 s on 16 vCPUs (AMD EPYC)."]}